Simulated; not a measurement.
{"formula": "Ge2SiAs3", "space_group": "C2/m", "property": "electric field gradients and quadrupole couplings", "method": {"name": "r²SCAN+rVV10", "program": "dft", "known_error": "In our tests on 74 crystals, 83 quadrupole couplings of various elements lay typically 10% from the measured ones, and within 25% four times in five, though small ones can be far off."}, "notes": ["The gradients are for atoms at rest. Vzz is the tensor's principal value of largest size. A coupling is the size of eQVzz/h, for the isotope's tabulated quadrupole moment Q (Stone, IAEA, INDC(NDS)-0833, 2021). A site's number counts its element's sites in the structure's order."], "caution": "The crystal's structure or ground state is in some doubt; see the notes after the results.", "values": {"sites": {"Ge1": {"Vzz_1e21_V_per_m2": -2.76, "asymmetry": 0.12, "isotope": "73Ge", "quadrupole_coupling_size_MHz": 13.1, "highest_NQR_line_MHz": 2.18}, "Ge2": {"Vzz_1e21_V_per_m2": -2.96, "asymmetry": 0.56, "isotope": "73Ge", "quadrupole_coupling_size_MHz": 14.0, "highest_NQR_line_MHz": 2.28}, "Si": {"Vzz_1e21_V_per_m2": -2.48, "asymmetry": 0.02}, "As1": {"Vzz_1e21_V_per_m2": -8.28, "asymmetry": 0.13, "Vzz_axis": "at 57° to its shortest bond (to Si)", "isotope": "75As", "quadrupole_coupling_size_MHz": 62.3, "highest_NQR_line_MHz": 31.2}, "As2": {"Vzz_1e21_V_per_m2": -9.38, "asymmetry": 0.23, "Vzz_axis": "at 57° to its shortest bond (to Ge)", "isotope": "75As", "quadrupole_coupling_size_MHz": 70.5, "highest_NQR_line_MHz": 35.6}, "As3": {"Vzz_1e21_V_per_m2": -8.42, "asymmetry": 0.22, "Vzz_axis": "at 58° to its shortest bond (to Si)", "isotope": "75As", "quadrupole_coupling_size_MHz": 63.3, "highest_NQR_line_MHz": 31.9}}}, "structure": {"cell": {"a": 16.155, "b": 3.739, "c": 9.64, "beta": 105.27}, "sites": [["Ge", "4i", 0.1294, 0, 0.4183], ["Ge", "4i", 0.2409, 0, 0.2891], ["Si", "4i", 0.4342, 0, 0.912], ["As", "4i", 0.1491, 0, 0.043], ["As", "4i", 0.1586, 0, 0.6806], ["As", "4i", 0.4659, 0, 0.6813]], "relaxed_in": "r²SCAN+rVV10", "starting_structure": "a calculated one from the Open Quantum Materials Database"}, "ground_state": {"method": "r²SCAN+rVV10", "program": "dft", "energy_above_hull_meV_per_atom": 7, "magnetic_order": "none"}, "notes_on_the_results": {"notes": ["By Löwdin's projections, As1's p orbital along the axis of Vzz holds 1.30 electrons, and the two across it 1.07 each on average; As2's p orbital along the axis of Vzz holds 1.27 electrons, and the two across it 1.03 each on average; As3's p orbital along the axis of Vzz holds 1.30 electrons, and the two across it 1.07 each on average. These counts move charge from anions to cations, so they compare only between sites with like neighbours, and to about 0.03 electron. In our tests such counts followed large changes of a gradient, but not always those of about 10%.", "The remaining notes are on the crystal's structure and ground state.", "Another structure of this formula, one from OQMD in space group C2/m too but with its atoms arranged differently, lies 5 meV per atom below the crystal.", "At its size, the gap in r²SCAN+rVV10 is typically 20 to 40% too narrow, by our tests, and can be under half the real one."]}, "run_times": {"this_property": ["r²SCAN+rVV10 single point with electric field gradients (12 atoms, 144 k-points): 10 s on 16 vCPUs (AMD EPYC).", "r²SCAN+rVV10 single point (12 atoms, 144 k-points): 13 s on 16 vCPUs (AMD EPYC).", "Together these used 6.1 vCPU-minutes."]}}